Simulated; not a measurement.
{"material": "CuSn", "structure_type": "space group P6_3/mmc", "space_group": "P6_3/mmc (194)", "method": "Plane-wave PAW DFT, on a perfect, fully ordered crystal. r²SCAN, PBEsol and RPBE each relaxed it at 0 K within its space group, and searched its primitive cell for a lower electronic or magnetic state. Each keeps its own lattice. The main method is r²SCAN, whose lattice and moments any further method takes, with no such search. Spin–orbit coupling is left out unless it's named. Each film or square line is a flawless single crystal at 295 K, with the bulk's bands, and with walls that are assumed to scatter every electron diffusely. Grain boundaries, liners, surface states and confinement are left out, so the narrowest widths only show that model's limit. It's solved in the relaxation-time approximation, in which each state takes the transport time of the nearest patch of the Fermi surface in the bulk's full Boltzmann solution for scattering by phonons. A mean is over 192 evenly spread orientations, as for long grains in series.", "lab_check": "This model passed its lab check on elemental metals' films. With diffuse faces the main method differed from 16 measured rises in resistivity of thin single-crystal films, of 6 elemental metals and nearly all from one laboratory, by 39% on average (12 too low), where our limit for passing is 50%, and gave about half of the one magnet's. It differed from 12 less certain values by a factor of 1.5 on average. An earlier study of this model missed a stricter limit on more films. Lines are unchecked. No compound has a firm check.", "conventional_cell_by_method": {"r²SCAN": {"a_A": 4.1367, "c_A": 5.0155}, "PBEsol": {"a_A": 4.1162, "c_A": 4.9834}, "RPBE": {"a_A": 4.2396, "c_A": 5.1399}}, "primitive_cell_in_r²SCAN": {"vectors_A": [[4.1367, 0.0, 0.0], [-2.0684, 3.5825, 0.0], [0.0, 0.0, 5.0155]], "fractional_sites": [["Cu", 0.0, 0.0, 0.0], ["Cu", 0.0, 0.0, 0.5], ["Sn", 0.3333, 0.6667, 0.25], ["Sn", 0.6667, 0.3333, 0.75]]}, "largest_difference_from_a_fuller_solution_on_the_Cartesian_axes_at_5_to_20_nm_percent": {"r²SCAN": 3.2, "PBEsol": 3.0, "RPBE": 3.4, "r²SCAN with spin–orbit coupling": 3.5}, "widths_nm": [2, 3, 4, 5, 7, 10, 15, 20, 30, 50], "mean_resistivity_uohm_cm": {"r²SCAN": {"bulk": 5.9, "film": [24.6, 19.1, 16.2, 14.3, 12.1, 10.3, 8.87, 8.11, 7.34, 6.73], "line": [50.8, 36.1, 28.6, 24.1, 18.9, 15.0, 11.9, 10.3, 8.76, 7.54]}, "PBEsol": {"bulk": 5.42, "film": [23.4, 18.2, 15.3, 13.6, 11.4, 9.72, 8.31, 7.57, 6.82, 6.22], "line": [49.1, 34.8, 27.5, 23.2, 18.1, 14.3, 11.2, 9.73, 8.21, 7.02]}, "RPBE": {"bulk": 7.1, "film": [26.3, 20.7, 17.6, 15.7, 13.4, 11.6, 10.1, 9.29, 8.52, 7.91], "line": [52.4, 37.5, 30.0, 25.4, 20.1, 16.2, 13.0, 11.5, 9.92, 8.72]}, "r²SCAN with spin–orbit coupling": {"bulk": 6.08, "film": [24.9, 19.4, 16.4, 14.6, 12.3, 10.5, 9.06, 8.3, 7.52, 6.91], "line": [51.2, 36.4, 28.9, 24.4, 19.1, 15.2, 12.1, 10.5, 8.95, 7.73]}}, "least_and_most_of_the_orientations_tried_in_r²SCAN_uohm_cm": {"film": {"5 nm": [10.9, 17.6], "10 nm": [8.66, 12.5], "20 nm": [7.32, 9.66]}, "line": {"5 nm": [19.8, 29.5], "10 nm": [13.3, 18.2], "20 nm": [9.57, 12.4]}}, "by_top_face_in_r²SCAN_uohm_cm": {"(0001), with the current along [11-20]": {"film": {"5 nm": 16.1, "10 nm": 10.9, "20 nm": 8.04}, "line": {"5 nm": 24.8, "10 nm": 15.0, "20 nm": 10.0}}, "(0001), with the current at right angles to [11-20]": {"film": {"5 nm": 16.1, "10 nm": 10.9, "20 nm": 8.04}, "line": {"5 nm": 23.7, "10 nm": 14.5, "20 nm": 9.86}}, "(10-10), with the current along [-12-10]": {"film": {"5 nm": 13.2, "10 nm": 9.63, "20 nm": 7.58}, "line": {"5 nm": 24.8, "10 nm": 15.0, "20 nm": 10.0}}, "(10-10), with the current at right angles to [-12-10]": {"film": {"5 nm": 16.3, "10 nm": 12.1, "20 nm": 9.56}, "line": {"5 nm": 27.6, "10 nm": 17.8, "20 nm": 12.4}}, "(11-20), with the current along [0001]": {"film": {"5 nm": 17.1, "10 nm": 12.4, "20 nm": 9.66}, "line": {"5 nm": 27.6, "10 nm": 17.8, "20 nm": 12.4}}, "(11-20), with the current at right angles to [0001]": {"film": {"5 nm": 12.9, "10 nm": 9.48, "20 nm": 7.5}, "line": {"5 nm": 23.7, "10 nm": 14.5, "20 nm": 9.86}}, "(10-11), with the current along [-12-10]": {"film": {"5 nm": 14.0, "10 nm": 9.86, "20 nm": 7.62}, "line": {"5 nm": 24.7, "10 nm": 14.9, "20 nm": 9.98}}, "(10-11), with the current at right angles to [-12-10]": {"film": {"5 nm": 15.5, "10 nm": 10.9, "20 nm": 8.53}, "line": {"5 nm": 27.2, "10 nm": 16.6, "20 nm": 11.3}}}, "mean_resistivity_of_a_10_nm_line": {"range_across_methods_as_percent_of_their_mean": 13.0, "over_copper's_in_the_same_functional": {"r²SCAN": 1.84, "PBEsol": 1.78, "RPBE": 1.86, "r²SCAN with spin–orbit coupling": 1.87}}, "mean_resistivity_of_a_5_nm_line": {"range_across_methods_as_percent_of_their_mean": 9.3, "over_copper's_in_the_same_functional": {"r²SCAN": 1.66, "PBEsol": 1.61, "RPBE": 1.65, "r²SCAN with spin–orbit coupling": 1.68}}, "run_times": ["r²SCAN relaxation of the crystal, with a search for lower electronic states, in the DFT code (4 atoms): 132 s on 32 vCPUs (Intel Xeon).", "PBEsol relaxation of the crystal, with a search for lower electronic states, in the DFT code (4 atoms): 36 s on 32 vCPUs (Intel Xeon).", "RPBE relaxation of the crystal, with a search for lower electronic states, in the DFT code (4 atoms): 55 s on 32 vCPUs (Intel Xeon).", "r²SCAN phonons and phonon-limited resistivity, in the DFT code (4 atoms): 54 s on one H100.", "PBEsol phonons and phonon-limited resistivity, in the DFT code (4 atoms): 60 s on one H100.", "RPBE phonons and phonon-limited resistivity, in the DFT code (4 atoms): 56 s on one H100.", "r²SCAN with spin–orbit coupling phonons and phonon-limited resistivity, in the DFT code (4 atoms): 122 s on one H100."]}